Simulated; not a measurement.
{"formula": "Ac2MgGa7", "space_group": "P-4m2", "property": "relaxed structure and formation energy", "method": {"name": "r²SCAN", "program": "our DFT code", "known_error": "On alloys and other crystals with few anions or none in our tests, it missed measured formation enthalpies by 0.05 eV per atom and volumes by 1.5% on average."}, "notes": ["A learned potential took the relaxation's first steps, and DFT finished it. No distortion of lower symmetry was looked for, except any that an order of spins or orbitals brings, so the crystal may be unstable against one.", "The values with spin–orbit coupling rest on a further run, with no atom moved. All the others leave it out.", "The hull is built from a list of measured and predicted phases of these elements, in the same method. Most of those were relaxed by a learned potential and then loosely by DFT, which in a few left the potential's cell as it was.", "The states at the Fermi level are averaged over about 0.1 eV.", "A label such as Ga1 counts that element's sites, in the structure's order.", "The formation energy is relative to fcc Ac, hcp Mg and α-Ga.", "Our list of phases has no other structure of this formula, so none was compared.", "Actinium has no stable isotope, so this crystal is radioactive."], "structure": {"cell": {"a": 4.55, "c": 10.622}, "sites": [["Ac", "2g", 0, 0.5, 0.2588], ["Mg", "1a", 0, 0, 0], ["Ga", "1b", 0.5, 0.5, 0], ["Ga", "1c", 0.5, 0.5, 0.5], ["Ga", "1d", 0, 0, 0.5], ["Ga", "2g", 0, 0.5, 0.6235], ["Ga", "2g", 0, 0.5, 0.8619]], "relaxed_in": "r²SCAN", "before_relaxation": {"source": "a calculated one from the Alexandria database", "space_group": "P-4m2", "cell": {"a": 4.541, "c": 10.882}, "sites": [["Ac", "2g", 0, 0.5, 0.2577], ["Mg", "1a", 0, 0, 0], ["Ga", "1b", 0.5, 0.5, 0], ["Ga", "1c", 0.5, 0.5, 0.5], ["Ga", "1d", 0, 0, 0.5], ["Ga", "2g", 0, 0.5, 0.6255], ["Ga", "2g", 0, 0.5, 0.8612]]}}, "values": {"formation_energy_eV_per_atom": -0.535, "energy_above_hull_meV_per_atom": 11, "cohesive_energy_eV_per_atom": 3.4, "band_gap_eV": 0.0, "states_at_fermi_level_per_eV_per_atom": 0.28, "unenhanced_sommerfeld_coefficient_mJ_per_K2_per_mol_of_atoms": 0.66, "density_g_per_cm3": 7.3, "volume_Å3_per_atom": 21.99, "magnetic_order": "none", "formation_energy_with_spin_orbit_eV_per_atom": -0.533, "band_gap_with_spin_orbit_eV": 0.0, "states_at_fermi_level_with_spin_orbit_per_eV_per_atom": 0.26, "dimensions_of_bonding": 3, "is_polar": false, "nearest_neighbours_Å": {"Ga–Ga": 2.53, "Mg–Ga": 2.71, "Ac–Ga": 3.43}, "neighbours": {"Ac": "14 Ga at 3.43 to 3.57 Å and 2 Mg at 3.57 Å", "Mg": "8 Ga (4 at 2.71 and 4 at 3.22 Å) and 4 Ac at 3.57 Å [distorted cuboctahedron]", "Ga1": "4 Ga at 2.71 Å, 4 Mg at 3.22 Å and 4 Ac at 3.57 Å [distorted cuboctahedron]", "Ga2 and Ga3": "8 Ga (4 at 2.63 and 4 at 3.22 Å) and 4 Ac at 3.43 Å", "Ga4": "5 Ga (1 at 2.53 and 4 at 2.63 Å) and 4 Ac at 3.45 Å", "Ga5": "3 Ga (1 at 2.53 and 2 at 2.71 Å), 2 Mg at 2.71 Å and 4 Ac at 3.46 Å"}, "lowest_mixture_of_other_formulas": [{"formula": "Ac3Ga8", "space_group": "Immm", "share_of_atoms": 0.55, "formation_energy_eV_per_atom": -0.681, "structure_is_from": "Alexandria"}, {"formula": "AcGa4", "space_group": "I4/mmm", "share_of_atoms": 0.25, "formation_energy_eV_per_atom": -0.55, "structure_is_from": "OQMD"}, {"formula": "MgGa", "space_group": "Cmcm", "share_of_atoms": 0.2, "formation_energy_eV_per_atom": -0.173, "structure_is_by_analogy": true}], "energy_above_that_mixture_meV_per_atom": 11}, "repeats": [{"of": "relaxation and ground state", "report": ["VASP relaxed Ac₂MgGa₇ again in r²SCAN, from our DFT code's structure but with its own starting spins, with VASP's own PAW files and energies of the elements. Our DFT code's values are in brackets.", "It has space group P-4m2, with a = 4.540 Å (4.550 Å), c = 10.664 Å (10.622 Å), and no atom shifted by more than 0.010 Å within the cell.", "Formation energy: −0.536 eV per atom (−0.535).", "Volume: 21.98 Å³ per atom (21.99).", "Gap: 0.00 eV (0.00)."], "run_times": {"this_calculation": ["The learned potential PET-OMat, finite-difference Hessian to precondition DFT's relaxation, 2 runs (10 atoms): 10 to 12 s each on 4 vCPUs (AMD EPYC)."]}}], "notes_on_the_results": {"notes": ["No moments survive from a start with parallel spins."]}, "run_times": {"relaxation_and_ground_state": ["The learned potential PET-MAD, first guess at the structure, which DFT may not use (10 atoms): 14 s on 4 vCPUs (AMD EPYC).", "Our DFT code, r²SCAN single point, 4 runs (10 atoms): from 28 s (144 k-points, light settings) to 76 s (144 k-points, spin-polarised, light settings) on 4 vCPUs, summing to 3.5 min.", "Our DFT code, r²SCAN relaxation (10 atoms, 196 k-points, 6 steps): 94 s on 16 vCPUs (Intel Xeon).", "Our DFT code, r²SCAN single point with band energies (10 atoms, 196 k-points, bands at 121 k-points): 35 s on 16 vCPUs (Intel Xeon).", "Our DFT code, r²SCAN single point with density of states (10 atoms, 147 k-points, 1,176-point k-mesh for the density of states): 24 s on 16 vCPUs (Intel Xeon).", "Our DFT code, r²SCAN+SOC single point with density of states (10 atoms, 147 k-points, 1,176-point k-mesh for the density of states): 11 min on 16 vCPUs (Intel Xeon).", "Together these used 3.8 vCPU-hours."]}}